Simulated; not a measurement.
{"formula": "Al2(CN2)3", "space_group": "R-3c", "property": "point defect", "of": {"defect": "Al on N's site"}, "method": {"name": "HSE06 supercell at one k-point, with the atoms held where r²SCAN left them after a search in PBEsol, and corrected for its size", "program": "VASP 6.6.1, with our DFT code for the band gap and the permittivities, and pydefect 0.10.1 for the correction"}, "notes": ["Charges from +4 to −2 were calculated, in a supercell of 88 atoms whose images lie 10.9 Å apart. There, at one mean-value k-point, away from Γ, VASP relaxed 24 defect structures with PBEsol, and then, with r²SCAN, the best at each charge that the defect held. A relaxation stops, often at its first step in the second functional, once it is predicted to gain under 4 meV more in the first or 8 meV in the second, and that gain is counted. One that runs out of steps may have up to 50 meV left. The size correction (after Kumagai and Oba) uses a static permittivity of 5.9 to 14.1 by axis.", "The remaining notes are on the crystal's structure and ground state.", "The gap in r²SCAN is typically 20 to 30% too narrow, by our tests."], "caution": "Some of these results are doubtful; see the notes after them.", "structure": {"cell": {"a": 5.429, "c": 27.472}, "sites": [["Al", "12c", 0, 0, 0.1652], ["C", "18e", 0.3137, 0, 0.25], ["N", "36f", 0.001, 0.3874, 0.54]], "relaxed_in": "r²SCAN", "starting_structure": "a calculated one from the Alexandria database"}, "values": {"host_band_gap_eV": 4.17, "stable_charges": [4, 2, 0, -2], "further_charges_may_be_stable": true, "transition_levels": [{"charges": "+4/+2", "above_valence_band_eV": 2.12, "below_conduction_band_eV": 2.05}, {"charges": "+2/0", "above_valence_band_eV": 2.86, "below_conduction_band_eV": 1.31}, {"charges": "0/-2", "above_valence_band_eV": 3.16, "below_conduction_band_eV": 1.02}]}, "ground_state": {"method": "r²SCAN", "program": "our DFT code", "energy_above_hull_meV_per_atom": 70, "magnetic_order": "none"}, "notes_on_the_results": {"notes": ["VASP then ran HSE06 on seven of the defect's structures and on the perfect cell, with the atoms held. Those are the states that were stable in r²SCAN or might become so, and the hybrid hasn't tested any other charge. The valence-band top is the perfect cell's highest level, moved by r²SCAN's step from its k-point to the true top, and the gap of 4.2 eV is HSE06's by our DFT code.", "As the Fermi level rises through the gap, the defect's charge goes from +4 to +2, then 0, then −2. (+4/+2) lies 2.12 eV above the valence-band top and 2.05 eV below the conduction-band bottom. It takes more than one electron at once (negative U), and there the charge +3 lies 0.12 eV higher. (+2/0) lies 2.86 eV above the valence-band top and 1.31 eV below the conduction-band bottom. It takes more than one electron at once, but there the charge +1 lies 0.09 eV higher, so near that a negative U isn't shown. (0/−2) lies 3.16 eV above the valence-band top and 1.02 eV below the conduction-band bottom. It takes more than one electron at once, but there the charge −1 lies 0.03 eV higher, so near that a negative U isn't shown.", "Counting from the valence-band top, the study from r²SCAN's energies, in the same gap, has (+4/+3) at 2.14 eV; (+3/+2) at 2.16 eV; (+2/+1) at 2.92 eV; (+1/0) at 2.94 eV; (0/−1) at 3.20 eV; (−1/−2) at 3.28 eV.", "At a charge of −2, it has 4 N at 2.01 to 2.04 Å and 3 C at 2.03 to 2.44 Å, where N had 1 C at 1.22 Å, and lies 2.1 Å off the site, and one C atom has moved 1.2 Å off its site. At a charge of 0, it has 4 N at 1.97 to 2.14 Å and 1 C at 2.10 Å, where N had 1 C at 1.22 Å, and lies 2.3 Å off the site, and one C atom has moved 1.2 Å off its site. At a charge of +2, it has 5 N at 1.96 to 2.25 Å and 1 C at 2.17 Å, where N had 1 C at 1.22 Å, and lies 2.3 Å off the site, and one C atom has moved 0.9 Å off its site. At a charge of +4, it has 5 N at 2.02 to 2.05 Å and 1 C at 2.26 Å, where N had 1 C at 1.22 Å, and lies 2.4 Å off the site, and one C atom has moved 0.7 Å off its site.", "No charge more positive than +4 was calculated, though it may reach one, so a level may be missing. At a charge of −2, 0, +2 and +4 it has moved so far that it is really an interstitial beside a vacancy. Only the nearest neighbours are listed, so longer bonds may be left out.", "HSE06 often makes so wide a gap too narrow, by a few tenths of an eV or, in the widest, by over 2 eV, so levels may lie further from one edge or both than is given, and one just inside the true gap may be missed."], "on_the_method": {"known_error": "This sort of defect wasn't checked systematically, but donors' levels deeper than 0.1 eV were 0.3 eV from measured ones on average, and anion vacancies' 0.5 eV."}}, "run_times": {"this_property": ["Our DFT code, r²SCAN single point (22 atoms, 49 k-points): 4 s on 4 vCPUs (AMD EPYC 9R45).", "Our DFT code, HSE06 single point with band energies (22 atoms, 25 k-points, bands at 2 k-points): 28 s on 16 vCPUs (AMD EPYC).", "Our DFT code, r²SCAN single point with band energies (22 atoms, 108 k-points, bands at 4 k-points): 8 s on 4 vCPUs (AMD EPYC).", "Our DFT code, r²SCAN DFPT Γ-point phonons, permittivity and Born charges with their ground state (22 atoms, 49 k-points, further k-points of its own for the field's response): 25 s on 16 vCPUs (AMD EPYC).", "pydefect, finite-size charge corrections, 32 runs: 2 to 3 s each on 4 vCPUs, summing to 69 s.", "Its runs, timed or not, include those on the perfect crystal, and the semilocal search for the defect's structures."]}}